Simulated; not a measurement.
{"formula": "C16H9ClF3N3O2", "space_group": "Pc", "property": "relaxed structure and formation energy", "method": {"name": "r²SCAN+rVV10", "program": "dft", "known_error": "On molecular and organic crystals with hydrogen in our tests, none with a Hubbard U, it put 14 formation energies 0.1 eV per atom below their measured enthalpies, and made volumes 5% too small, on average. Its competing phases and elements may have used any of our builds. Put on one zero, their energies agreed within 0.13 meV per atom in nine of ten, but about one magnetic run in fifty ended in another state."}, "notes": ["The hull is built from a list of measured and predicted phases of these elements, in the same method. Most of those were relaxed by a learned potential and then loosely by DFT, which in a few left the potential's cell as it was.", "The formation energy leaves out zero-point energy, which matters with so much hydrogen, and in our tests those of compounds rich in N–H bonds lay 0.06 to 0.19 eV per atom below their measured enthalpies.", "The cohesive energy is relative to free atoms, and not to free molecules.", "An organic compound can lie far above the hull and still keep, since its bonds change only over high barriers.", "The groups are judged by their atoms' distances, and leave out bonds to metals.", "A label such as C1 counts that element's sites, in the structure's order.", "The formation energy is relative to graphite, H₂ molecules, O₂ molecules, N₂ molecules, Cl₂ molecules and F₂ molecules.", "Our list of phases has no other structure of this formula, so none was compared.", "In a crystal of molecules, the gap in r²SCAN+rVV10 was typically 35 to 45% narrower than by G₀W₀ in our tests."], "caution": "Some of these results are doubtful; see the notes after them.", "structure": {"cell": {"a": 10.622, "b": 5.037, "c": 13.647, "beta": 92.39}, "sites": [["C", "2a", 0, 0.0077, 0], ["C", "2a", 0.0162, 0.0643, 0.0994], ["C", "2a", 0.0653, 0.197, 0.4568], ["C", "2a", 0.0976, 0.0912, 0.6567], ["C", "2a", 0.1476, 0.3496, 0.5146], ["C", "2a", 0.1636, 0.2996, 0.6151], ["C", "2a", 0.2401, 0.4763, 0.6777], ["C", "2a", 0.3451, 0.3586, 0.1559], ["C", "2a", 0.4586, 0.4443, 0.5262], ["C", "2a", 0.5028, 0.2948, 0.8737], ["C", "2a", 0.5298, 0.4933, 0.4368], ["C", "2a", 0.5718, 0.2611, 0.7904], ["C", "2a", 0.6256, 0.3143, 0.4163], ["C", "2a", 0.6689, 0.4362, 0.7721], ["C", "2a", 0.696, 0.3505, 0.3344], ["C", "2a", 0.7464, 0.4011, 0.6841], ["H", "2a", 0.0509, 0.2412, 0.3795], ["H", "2a", 0.1094, 0.0536, 0.7348], ["H", "2a", 0.1961, 0.5132, 0.4811], ["H", "2a", 0.4392, 0.1493, 0.0527], ["H", "2a", 0.4269, 0.1574, 0.8875], ["H", "2a", 0.5491, 0.0992, 0.7409], ["H", "2a", 0.6459, 0.1508, 0.4659], ["H", "2a", 0.7721, 0.215, 0.3196], ["H", "2a", 0.9647, 0.2258, 0.1311], ["O", "2a", 0.2942, 0.2831, 0.3023], ["O", "2a", 0.4444, 0.2209, 0.5601], ["N", "2a", 0.2114, 0.4748, 0.2684], ["N", "2a", 0.3765, 0.2145, 0.2325], ["N", "2a", 0.4096, 0.3361, 0.0699], ["Cl", "2a", 0.8951, 0.1969, 0.9286], ["F", "2a", 0.7156, 0.4196, 0.1132], ["F", "2a", 0.7337, 0.1591, 0.6436], ["F", "2a", 0.8703, 0.4367, 0.7064]], "relaxed_in": "r²SCAN+rVV10", "before_relaxation": {"source": "a measured one from the Crystallography Open Database", "space_group": "Pc", "cell": {"a": 11.115, "b": 5.008, "c": 14.112, "beta": 92.28}, "sites": [["C", "2a", 0, 0.002, 0], ["C", "2a", 0.007, 0.0269, 0.0957], ["C", "2a", 0.0673, 0.192, 0.4573], ["C", "2a", 0.0844, 0.123, 0.6535], ["C", "2a", 0.1462, 0.347, 0.5094], ["C", "2a", 0.1567, 0.313, 0.6077], ["C", "2a", 0.2313, 0.49, 0.6684], ["C", "2a", 0.3314, 0.342, 0.1493], ["C", "2a", 0.4446, 0.4485, 0.527], ["C", "2a", 0.4903, 0.3095, 0.8754], ["C", "2a", 0.516, 0.4944, 0.4408], ["C", "2a", 0.5591, 0.2785, 0.7975], ["C", "2a", 0.6084, 0.3237, 0.4289], ["C", "2a", 0.6545, 0.447, 0.7868], ["C", "2a", 0.6797, 0.3502, 0.3495], ["C", "2a", 0.7263, 0.429, 0.699], ["H", "2a", 0.0587, 0.2177, 0.3921], ["H", "2a", 0.0889, 0.1001, 0.7189], ["H", "2a", 0.1928, 0.4735, 0.4796], ["H", "2a", 0.4033, 0.179, 0.0364], ["H", "2a", 0.4254, 0.196, 0.8839], ["H", "2a", 0.5414, 0.1458, 0.753], ["H", "2a", 0.6247, 0.1894, 0.4731], ["H", "2a", 0.7426, 0.2323, 0.3396], ["H", "2a", 0.9574, 0.1509, 0.1239], ["O", "2a", 0.2861, 0.2744, 0.2918], ["O", "2a", 0.4292, 0.2307, 0.5566], ["N", "2a", 0.2017, 0.4549, 0.2541], ["N", "2a", 0.3676, 0.2174, 0.2201], ["N", "2a", 0.3955, 0.33, 0.0645], ["Cl", "2a", 0.8982, 0.1886, 0.933], ["F", "2a", 0.6885, 0.4149, 0.1297], ["F", "2a", 0.7241, 0.1826, 0.6598], ["F", "2a", 0.8408, 0.4766, 0.7163]]}}, "values": {"formation_energy_eV_per_atom": -0.251, "energy_above_hull_meV_per_atom": 353, "cohesive_energy_eV_per_atom": 5.2, "band_gap_eV": 3.21, "gap_is_direct": true, "least_direct_gap_eV": 3.21, "density_g_per_cm3": 1.67, "volume_Å3_per_atom": 10.73, "magnetic_order": "none", "covalent_groups_of_non_metals_per_formula_unit": {"C16H9ClF3N3O2": 1}, "dimensions_of_bonding": 0, "is_polar": true, "nearest_neighbours_Å": {"H–N": 1.02, "C–H": 1.08, "C–O": 1.23, "C–N": 1.31, "C–F": 1.34, "O–N": 1.36, "C–C": 1.38, "C–Cl": 1.73}, "neighbours": {"C1": "2 C at 1.39 Å (122° apart) and 1 Cl at 1.73 Å", "C2, C3, C4, C5, C10, C12, C13 and C15": "1 H at 1.08 Å and 2 C at 1.38 to 1.40 Å (C–C–C 119 to 121°)", "C6, C11 and C14": "3 C at 1.39 to 1.49 Å", "C7": "1 N at 1.31 Å and 2 C at 1.43 and 1.46 Å", "C8": "2 N at 1.31 and 1.39 Å and 1 C at 1.43 Å", "C9": "1 O at 1.23 Å, 1 N at 1.37 Å and 1 C at 1.48 Å", "C16": "3 F (1 at 1.34 and 2 at 1.35 Å) and 1 C at 1.49 Å", "H1, H2, H3, H5, H6, H7, H8 and H9": "1 C at 1.08 Å", "H4": "1 N at 1.02 Å, facing 1 O at 1.87 Å (N–H···O 156°)", "O1": "2 N at 1.36 and 1.37 Å (111° apart)", "O2": "1 C at 1.23 Å", "N1 and N2": "1 C at 1.31 Å and 1 O at 1.36 to 1.37 Å (C–N–O 106°)", "N3": "1 H at 1.02 Å and 2 C at 1.37 and 1.39 Å (C–N–C 121°)", "Cl": "1 C at 1.73 Å", "F1, F2 and F3": "1 C at 1.34 to 1.35 Å"}, "lowest_mixture_of_other_formulas": [{"formula": "C", "share_of_atoms": 0.44}, {"formula": "NH4(HF)3F", "space_group": "R3c", "share_of_atoms": 0.252, "formation_energy_eV_per_atom": -1.365, "structure_is_from": "the Materials Project"}, {"formula": "NH4Cl", "space_group": "P-43m", "share_of_atoms": 0.176, "formation_energy_eV_per_atom": -0.706, "structure_is_from": "the Materials Project"}, {"formula": "CO2", "space_group": "Pa-3", "share_of_atoms": 0.088, "formation_energy_eV_per_atom": -1.384, "structure_is_from": "the Materials Project"}, {"formula": "N2", "space_group": "P4_2/mnm", "share_of_atoms": 0.038, "formation_energy_eV_per_atom": -0.047, "structure_is_from": "the Materials Project"}, {"formula": "CF4", "space_group": "C2/c", "share_of_atoms": 0.005, "formation_energy_eV_per_atom": -2.036, "structure_is_from": "the Materials Project"}], "energy_above_that_mixture_meV_per_atom": 353}, "measured": ["Measured at an unlisted temperature: a = 11.115 Å, b = 5.008 Å, c = 14.112 Å and β = 92.28° (Masciocchi et al., MedChemComm, 2012; COD 7112577). The relaxed volume is 7.1% smaller. In the measured cell, the relaxed fractional coordinates put the farthest atom 0.40 Å from its measured place. One C atom's nearest O in the measured crystal lies at 1.18 Å, and in the relaxed one those two lie 1.23 Å apart. Either the calculation or the measurement may be at fault, since published coordinates are often much less sure than the cell."], "notes_on_the_results": {"notes": ["DFT reaches this structure both by itself and after a learned potential has taken the relaxation's first steps. No distortion of lower symmetry was looked for, except any that an order of spins or orbitals brings, so the crystal may be unstable against one.", "The crystal's relaxation moved far from the starting structure.", "Its volume ends 7% smaller than in the measured structure from which it began. The calculation leaves out thermal and zero-point expansion.", "The strongest bonds, judged by their lengths, form separate C₁₆H₉O₂N₃ClF₃ groups, and the shortest contact between those is H–O at 1.87 Å. Between atoms other than H it is O–N at 2.83 Å.", "No moments survive from a start with parallel spins.", "The band gap is direct, at the zone-boundary point k = (0.5, 0.5, 0). Here k is in the reciprocal axes of the conventional cell."]}, "run_times": {"relaxation_and_ground_state": ["The learned potential PET-MAD, first guess at the structure, which DFT may not use (68 atoms): 43 s on 4 vCPUs (AMD EPYC).", "r²SCAN+rVV10 single point, 2 runs (68 atoms, 12 k-points, spin-polarised): 31 to 46 s each on 16 vCPUs (Intel Xeon).", "r²SCAN+rVV10 relaxation, 3 runs (68 atoms): from 54 s (8 k-points, 11 steps) to 1.7 min (12 k-points, 14 steps) on 16 vCPUs (Intel Xeon), summing to 3.5 min.", "r²SCAN+rVV10 single point with band energies, 3 runs (68 atoms, 16 k-points): from 23 s (bands at 17 k-points) to 59 s (bands at 42 k-points) on 16 vCPUs (Intel Xeon), summing to 1.9 min.", "Together these used 1.8 vCPU-hours."]}}